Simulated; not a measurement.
{"formula": "LaRu2Ga3", "space_group": "P6/mmm", "property": "electric field gradients and quadrupole couplings", "method": {"name": "r²SCAN", "program": "dft", "known_error": "In our tests on 74 crystals, none a known magnet or with a U, 83 quadrupole couplings lay typically 10% from the measured ones, but small ones can be far off, and in four salts with nearly degenerate d orbitals Fe's Mössbauer splittings were mostly 1.6 to 3 times too large."}, "notes": ["The gradients are for atoms at rest. Vzz is the tensor's principal value of largest size. A coupling is the size of eQVzz/h, for the isotope's tabulated quadrupole moment Q (Stone, IAEA, INDC(NDS)-0833, 2021).", "The gradients are those of the magnetic state, whose order, uneven filling of the orbitals or slight distortion can give a site a gradient or an asymmetry that the structure's symmetry forbids. Where it makes a site's atoms differ, the largest is given. An NQR line leaves out the hyperfine field of that order, which would split it."], "caution": "Some of these results are doubtful; see the notes after them.", "structure": {"cell": {"a": 5.519, "c": 4.066}, "sites": [["La", "1a", 0, 0, 0], ["Ru", "2c", "1/3", "2/3", 0], ["Ga", "3g", 0.5, 0, 0.5]], "relaxed_in": "r²SCAN", "starting_structure": "a calculated one from the Alexandria database"}, "values": {"sites": {"La": {"Vzz_1e21_V_per_m2": 26.6, "asymmetry": 0.0, "isotope": "139La", "quadrupole_coupling_size_MHz": 133, "highest_NQR_line_MHz": 28.4}, "Ru": {"Vzz_1e21_V_per_m2": 2.1, "asymmetry": 0.0, "isotope": "101Ru", "quadrupole_coupling_size_MHz": 23.3, "highest_NQR_line_MHz": 6.99}, "Ga": {"Vzz_1e21_V_per_m2": -11.2, "asymmetry": 0.78, "Vzz_axis": "along c", "isotope": "69Ga", "quadrupole_coupling_size_MHz": 46.4, "highest_NQR_line_MHz": 25.4}}}, "ground_state": {"method": "r²SCAN", "program": "dft", "energy_above_hull_meV_per_atom": 81, "magnetic_order": "antiferromagnetic", "kind_of_order_is_decided_in_this_method": false}, "notes_on_the_results": {"notes": ["By Löwdin's projections, Ga's p orbital along the axis of Vzz holds 0.84 electrons, and the two across it 0.66 each on average. These counts move charge from anions to cations, so they compare only between sites with like neighbours, and to about 0.03 electron. In our tests an imbalance of under 0.2 electron followed the gradient poorly.", "At La and Ru, a coarser mesh of k-points may change the gradient by up to a quarter, or by 0.04 × 10²¹ V/m² where it is small.", "The remaining notes are on the crystal's structure and ground state.", "The crystal lies 81 meV per atom above another structure of this formula, one from Alexandria in space group Cmcm.", "The magnetic order is undecided, since the lowest states are too close to rank with confidence. DFT often gives a metal weak moments that the real one lacks, so this one's may not be real."]}, "run_times": {"this_property": ["r²SCAN single point with electric field gradients, 2 runs (24 atoms, spin-polarised): 38 s (243 k-points) and 1.7 min (576 k-points) on 16 vCPUs (Intel Xeon).", "r²SCAN single point (24 atoms, 243 k-points, spin-polarised): 61 s on 16 vCPUs (Intel Xeon).", "Together these used 54 vCPU-minutes."]}}